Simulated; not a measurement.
{"formula": "Y2Rh3Al", "space_group": "R-3m", "property": "optical response and colour of a metal", "method": {"name": "r²SCAN", "program": "dft", "known_error": "In our tests on 21 metals, its reflectance near 633 nm missed the measured one by 4 percentage points in the median, but by 19 to 28 in copper, TiN and AuAl₂, and in an earlier test by 38 in VN."}, "notes": ["The spectrum is that of independent particles, without local fields or spin–orbit coupling. The free electrons' damping isn't calculated, but taken as 0.1 eV. The transitions between bands are smeared by 0.1 eV, and their lifetimes, which would smooth peaks and dips, are left out.", "A reflectance is a flat surface's at normal incidence, and the colour is that of its mirror reflection in daylight. They and ε are means over polarisations. The film is free-standing and has that mean ε, and the sunlight is AM1.5G. The sphere is far smaller than the wavelength, and a value for a range is a mean over photon energy. The dip is the lowest clear local minimum from 390 to 750 nm, and its place is only rough.", "The lowest plasmon is taken as the first energy at which ε₁ rises through zero with an ε₂ under 2, or under 5 if that zero is sharp. The strongest peak of energy loss can lie far higher. Over 8 eV ε₁ often grazes zero, so the plasmon can be many eV wide, and another zero could have counted. Its energy hasn't been tested against measurement."], "structure": {"cell": {"a": 5.625, "c": 11.667}, "sites": [["Y", "6c", 0, 0, 0.3686], ["Rh", "9d", 0.5, 0, 0.5], ["Al", "3a", 0, 0, 0]], "relaxed_in": "r²SCAN", "starting_structure": "a calculated one from the Alexandria database"}, "values": {"unscreened_plasma_energy_of_free_electrons_eV": 4.1, "least_unscreened_plasma_energy_over_polarisations_eV": 3.43, "polarisation_of_plasmon_and_onset": "along c", "lowest_plasmon_eV": 11.75, "interband_onset_eV": null, "reflectance_percent": {"450 nm": 59, "550 nm": 57, "633 nm": 56, "650 nm": 56}, "permittivity_at_633_nm": {"ε1": 0.96, "ε2": 24}, "dip_in_reflectance": {"wavelength_nm": 610, "reflectance_percent": 55}, "interband_ε2": {"0.5 eV": 41, "0.75 eV": 26, "1 eV": 27, "1.25 eV": 35, "1.5 eV": 31, "2 eV": 23, "3 eV": 14, "5 eV": 6.4}, "colour_CIELAB": {"L*": 80, "a*": 0, "b*": -2, "C*": 2}, "sunlight_absorbed_by_an_opaque_piece_percent": 41, "daylight_through_a_10_nm_film_percent": 19, "width_of_hyperbolic_range_eV": 0.0, "absorption_of_a_small_sphere_in_water_um2_per_um3": {"400 to 700 nm": 13, "700 to 1350 nm": 4.3}, "mean_interband_ε2_from_800_to_2500_nm": 31}, "ground_state": {"method": "r²SCAN", "program": "dft", "energy_above_hull_meV_per_atom": 24, "magnetic_order": "none"}, "notes_on_the_results": {"notes": ["The free electrons' plasma energy is 4.10 eV (3.4 across c and 5.2 along c). The plasmon is given for light polarised along c, where the crystal conducts best. That polarisation's ε₁ first rises through zero at 1.10 eV, but with an ε₂ of 29 that is too damped to count as a plasmon. The lowest zero that is sharp, or has little loss, is the plasmon at 11.75 eV.", "Up to 8 eV, the mean ε₂ of the transitions between bands has a local peak of 37 at 1.3 eV. For light polarised along c, the ε₂ of the transitions between bands is already over 1 at 0.3 eV, the lowest energy that is looked at, so no onset is given. A clear window, in which it stays under 1 just above the plasmon, is looked for only where the plasmon lies under 5 eV.", "At 633 nm, depending on the polarisation, it reflects 55% across c and 58% along c, a contrast of 3 points.", "The absorption of a small sphere of it in water has no strong, clear peak between 0.5 and 5 eV, but rises to 78 μm² per μm³ by 5 eV. The sphere's plasmon needs ε₁ near −3.5 and a small ε₂.", "From 7.18 eV to 8 eV, the highest that is looked at, ε₁ is negative for one polarisation and positive for another, and that is the widest of several such stretches. But to count as hyperbolic it has to be larger in size than ε₂ in both, and no such range is 0.05 eV wide. Within that stretch it comes nearest at 7.36 eV, where ε is 0.33 + 3.9i across c and −3.4 + 4.3i along c."]}, "run_times": {"this_property": ["r²SCAN single point with independent-particle optics (6 atoms, 676 k-points, 338-point k-mesh for the optics, 97 bands, k·p interpolation between the k-points): 55 s on 4 vCPUs (AMD EPYC)."]}}